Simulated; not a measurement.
{"material": "A free film of antipolar orthorhombic (Pbca) Hf0.5Zr0.5O2 with (210) faces, 8 layers of cations thick, at its crystal's own lattice, with 3 × (H2O taken up) on each face of the cell", "series": ["A free film of antipolar orthorhombic (Pbca) Hf0.5Zr0.5O2 with (210) faces, 8 layers of cations thick, at its crystal's own lattice, with both faces ended alike. What changes is the ending.", "A free film of a compound in the phase antipolar orthorhombic (Pbca) with (210) faces, 8 layers of cations thick, at its crystal's own lattice, with 3 × (H2O taken up) on each face of the cell. What changes is the compound.", "A free film of antipolar orthorhombic (Pbca) Hf0.5Zr0.5O2 with (210) faces, 8 layers of cations thick, at its crystal's own lattice, with n × (H2O taken up) on each face of the cell. What changes is the number n."], "method": "Plane-wave PAW DFT in VASP 6.6.1, with static nuclei and a 600 eV cutoff, on a neutral periodic film of Zr16Hf16O70H12 with 14 Å of vacuum and a dipole correction. It was cut from the crystal's r²SCAN+rVV10 structure (indexed on a cell of 10.024, 5.238 and 5.063 Å at 90.0°, 90.0° and 90.0°), with a face of 5.063 × 14.499 Å at 90.0°. Hf and Zr fill alternate planes, which cross the film. Energies are on a 2×1 k-mesh that is shifted off Γ. Levels are on a 2×2 one with Γ, which can miss a band's edge, and so are HSE06's energies, as differences from r²SCAN+rVV10's. One-shot HSE06 is HSE06's energy and levels on r²SCAN+rVV10's orbitals, without self-consistency. There is no vibrational energy, substrate or electrode. The learned potential PET-MAD, with an electrostatic term of ours, relaxed 1442 arrangements of a face on 1 cut of the crystal, with the inside held, and then 48 whole films. It also relaxed 1 start made from the forms that like films take at another thickness or strain, in a smaller cell or in a like compound, or from its own with Hf and Zr exchanged. With steps from PET-MAD, r²SCAN+rVV10 relaxed 4 structures, and this is the lowest that keeps the phase. The others ended +0.02, +0.02 and +0.10 eV from it. No larger cell was searched, and no other phase unless this film or a like one fell into it. Every atom was free, with no symmetry. The other functionals' values are single points on that structure and on its crystal's. By our own marks, a film keeps its phase if at most a twentieth of its middle layers' bonds break, as few are new, and as vectors they lie within 0.35 Å of the crystal's on average. A bond that moves by over 1.2 Å counts as broken.", "known_errors": ["r²SCAN+rVV10's adsorption energies of water, with no vibrations, against 10 heats measured on oxides' powders: 39% off on average (our mark is 25%), and 10 are too large in size; the changes between them are 59% off (mark 50%), and 26 of 33 go the right way. This missed our marks.", "r²SCAN+rVV10's adsorption energies of water and ammonia, with no vibrations, against 6 from thermal desorption off single faces of TiO2 and MgO: 24% off on average (our mark is 25%), and 5 are too large in size; the changes between them are 40% off (mark 50%), and 6 of 6 go the right way. This met our marks.", "r²SCAN+rVV10's surface energies with water, against 7 measured on powders: 62% off on average (our mark is 25%), and 0 are too large in size; the changes between them are 92% off (mark 50%), and 13 of 17 go the right way. This missed our marks.", "The crystals' ionisation energies in HSE06, one-shot or self-consistent, against 9 from photoemission on oxides and GaN: 7% off on average (our mark is 10%), and 3 are too large in size; the changes between them are 71% off (mark 50%), and 24 of 27 go the right way. This missed our marks.", "A search with twice the effort, from another seed, found a lower form, by over 0.02 J/m², in 3 of 34 films with an ending or moved ions that keep their phase. The largest gain was 0.09 J/m², or 8% of their mean surface energy.", "The records give the forms so found, but a film with no such start may have missed as much.", "With hydrogen on the faces, the levels depend on which of several nearly tied arrangements is lowest. In 33 of our first 94 watered films with several forms, those within 0.1 eV of each other differed by over 0.5 eV in the vacuum's step, and by up to 1.9 eV, or 30% of an ionisation energy.", "In PBEsol, Quantum ESPRESSO's energies for each area differ from VASP's by 1.1% on average, in 82 of our bare films.", "On average over the 306 of our bare Hf0.5Zr0.5O2 films that had both, one-shot HSE06 differs from self-consistent HSE06 by 0.2% in the energy for each area, +0.05 eV (+0.6%) in the ionisation energy and +0.13 eV (+2.4%) in the gap."], "thickness_at_the_crystal's_density_nm": 1.45, "r²SCAN+rVV10_phase": "Of the 156 bonds that its middle has as cut, it has broken 0, and it has made 0 new. As vectors they lie 0.05 Å from the crystal's. The coordination there is 6.8. So it keeps its phase.", "energies": {"about": "The film's energy over that of its crystal and the gases, for the area of its two faces, so it's their mean. The cell takes up 6 H2O, as free molecules at 0 K.", "surface_energy_J_per_m2": {"r²SCAN+rVV10": 0.656, "r²SCAN": 0.492, "PBEsol": 0.456, "LDA": 0.449, "one-shot HSE06": 0.448, "spread_as_percent_of_the_main_value": 32}, "the_compound's_usual_phase": "monoclinic (P2₁/c)", "the_film's_energy_over_that_phase's_crystal_and_the_gases_meV_per_cation": {"r²SCAN+rVV10": 209.9, "r²SCAN": 182.1, "PBEsol": 171.7, "LDA": 155.9, "one-shot HSE06": 183.5}, "its_own_crystal's_part_of_that_meV_per_cation": {"r²SCAN+rVV10": 22.0, "r²SCAN": 41.3, "PBEsol": 41.1, "LDA": 27.2, "one-shot HSE06": 55.1}, "coverage": "4.09 × (H2O taken up) per nm²", "energy_of_the_change_from_the_bare_film_eV": {"for": "each (H2O taken up)", "r²SCAN+rVV10": -1.998, "r²SCAN": -1.872, "PBEsol": -1.72, "LDA": -2.03, "one-shot HSE06": -1.724, "methods_agree_on_the_sign": "yes"}}, "r²SCAN+rVV10_stress": {"about": "The film's stress beyond its crystal's, as the mean of its two faces. It's positive where a face would shrink, and x is along the cell's first axis.", "surface_stress_N_per_m": {"xx": -1.24, "yy": 0.54, "xy": 0.02}}, "levels_eV": {"the_top's_vacuum_over_the_bottom's": {"r²SCAN+rVV10": -0.08, "r²SCAN": -0.08, "PBEsol": -0.07, "LDA": -0.06}, "about_the_edges": "Against the vacuum beside each face. The film's own edges are its last filled and first empty levels, wherever in the film they lie. The crystal's edges are those of the bulk, placed by the mean potential at the middle layers' cations, so they leave out surface states and confinement.", "the_film's_own_edges": {"r²SCAN+rVV10": {"top": {"ionisation_energy": 6.18, "electron_affinity": 2.11}, "bottom": {"ionisation_energy": 6.25, "electron_affinity": 2.19}, "gap": 4.07}, "one-shot HSE06": {"top": {"ionisation_energy": 6.94, "electron_affinity": 1.63}, "bottom": {"ionisation_energy": 7.02, "electron_affinity": 1.7}, "gap": 5.32}}, "the_crystal's_edges": {"r²SCAN+rVV10": {"top": {"ionisation_energy": 6.63, "electron_affinity": 2.08}, "bottom": {"ionisation_energy": 6.71, "electron_affinity": 2.16}, "gap": 4.55}, "one-shot HSE06": {"top": {"ionisation_energy": 7.39, "electron_affinity": 1.6}, "bottom": {"ionisation_energy": 7.46, "electron_affinity": 1.68}, "gap": 5.79}}, "change_in_the_crystal's_ionisation_energy_from_the_bare_film_as_the_faces'_mean": {"r²SCAN+rVV10": 0.35, "one-shot HSE06": 0.35, "methods_agree_on_the_sign": "yes"}}, "r²SCAN+rVV10_structure": {"about": "Coordinations are Hoppe's effective ones, with their weighted bond lengths. An anion's charge is Bader's, with its hydrogens'. A face's anions are those down to 1.2 Å under its outer layer of cations.", "space_group_within_0.05_A": "P1", "its_cut_leaves_two_like_faces": true, "the_crystal": {"coordination": 6.9, "bond_A": 2.141, "bader_charge_e": 2.67, "anions": ["8 O on 3 cations at 2.11 Å, -1.33 e", "8 O on 4 cations at 2.18 Å, -1.34 e"]}, "layers_of_cations_from_the_top": {"coordination": [5.9, 6.8, 6.8, 6.8, 6.8, 6.8, 6.8, 6.0], "bond_A": [2.096, 2.141, 2.138, 2.142, 2.141, 2.138, 2.139, 2.098], "bader_charge_e": [2.65, 2.68, 2.67, 2.67, 2.67, 2.67, 2.68, 2.66]}, "spacings_between_them_A": [1.515, 2.084, 1.551, 2.071, 1.552, 2.084, 1.519], "their_changes_from_the_crystal's_percent": [-2.9, 1.1, -0.6, 0.5, -0.6, 1.1, -2.7], "each_face's_anions_and_any_foreign_ones_inside": {"top": ["7 O on 3 cations at 2.10 Å, -1.31 e", "3 OH on 1 cation at 1.98 Å, -0.66 e", "2 OH on 2 cations at 2.20 Å, -0.70 e", "1 OH on 3 cations at 2.28 Å, -0.70 e"], "bottom": ["7 O on 3 cations at 2.10 Å, -1.31 e", "3 OH on 1 cation at 1.98 Å, -0.67 e", "2 OH on 2 cations at 2.17 Å, -0.69 e", "1 OH on 3 cations at 2.29 Å, -0.70 e"]}, "cell_A": [[5.063, 0.0, 0.0], [0.0, 14.499, 0.0], [0.0, 0.0, 32.0]], "fractional_positions": {"H": "0.8058 0.7343 0.7815; 0.6095 0.2224 0.7801; 0.7057 0.5732 0.7638; 0.2027 0.5582 0.7314; 0.1365 0.3506 0.7302; 0.3820 0.0875 0.7283; 0.6216 0.5221 0.2735; 0.8674 0.2515 0.2720; 0.8042 0.0476 0.2712; 0.3000 0.0382 0.2383; 0.3749 0.3850 0.2192; 0.2080 0.8757 0.2185", "O": "0.7826 0.6991 0.7564; 0.6689 0.5103 0.7547; 0.6461 0.1933 0.7539; 0.0046 0.3444 0.7086; 0.3846 0.0427 0.7059; 0.1412 0.5334 0.7052; 0.5056 0.8531 0.7033; 0.9939 0.8646 0.7009; 0.5112 0.3595 0.6981; 0.8850 0.1065 0.6820; 0.6191 0.6127 0.6795; 0.1191 0.7131 0.6676; 0.3729 0.2113 0.6657; 0.9966 0.4690 0.6385; 0.8841 0.2766 0.6379; 0.4952 0.4669 0.6370; 0.4943 0.9690 0.6362; 0.9961 0.9634 0.6361; 0.6140 0.7760 0.6360; 0.9993 0.6142 0.5928; 0.4992 0.1145 0.5923; 0.3734 0.3064 0.5919; 0.1288 0.8052 0.5914; 0.9993 0.1215 0.5899; 0.4984 0.6206 0.5898; 0.8725 0.3719 0.5636; 0.6305 0.8720 0.5622; 0.3765 0.4748 0.5524; 0.1247 0.9764 0.5521; 0.5035 0.7233 0.5252; 0.9949 0.2241 0.5252; 0.8740 0.5393 0.5250; 0.6255 0.0415 0.5240; 0.4954 0.2305 0.5229; 0.0043 0.7290 0.5222; 0.9979 0.8770 0.4795; 0.3654 0.5651 0.4787; 0.4995 0.3756 0.4787; 0.1317 0.0675 0.4777; 0.4985 0.8826 0.4765; 0.0002 0.3821 0.4763; 0.8664 0.6318 0.4502; 0.6291 0.1332 0.4498; 0.3746 0.7361 0.4401; 0.1184 0.2365 0.4382; 0.5040 0.9853 0.4119; 0.9953 0.4847 0.4116; 0.8766 0.8014 0.4114; 0.6177 0.3005 0.4107; 0.4955 0.4914 0.4095; 0.0030 0.9914 0.4090; 0.3794 0.8307 0.3665; 0.0006 0.6422 0.3660; 0.5029 0.6364 0.3657; 0.5061 0.1389 0.3647; 0.1197 0.3317 0.3643; 0.0044 0.1365 0.3633; 0.6297 0.3969 0.3362; 0.8770 0.8950 0.3345; 0.3863 0.9955 0.3227; 0.1043 0.5026 0.3192; 0.4903 0.2472 0.3044; 0.0027 0.7411 0.3012; 0.4893 0.7529 0.2988; 0.8687 0.0710 0.2975; 0.6040 0.5634 0.2970; 0.0009 0.2588 0.2934; 0.3384 0.1002 0.2481; 0.3519 0.4102 0.2466; 0.2164 0.9082 0.2446", "Hf": "0.7602 0.7427 0.6972; 0.7212 0.2347 0.6959; 0.2529 0.8456 0.6509; 0.2456 0.3506 0.6487; 0.7450 0.4968 0.5854; 0.7529 0.9968 0.5825; 0.2450 0.6090 0.5363; 0.2535 0.1095 0.5350; 0.7523 0.2577 0.4708; 0.7470 0.7592 0.4707; 0.2453 0.8705 0.4225; 0.2516 0.3697 0.4220; 0.7615 0.5193 0.3583; 0.7423 0.0180 0.3572; 0.2571 0.6388 0.3147; 0.2615 0.1293 0.3066", "Zr": "0.7379 0.4780 0.6963; 0.7403 0.9679 0.6883; 0.2578 0.5895 0.6449; 0.2366 0.0887 0.6439; 0.7459 0.2382 0.5802; 0.7539 0.7372 0.5798; 0.2522 0.8492 0.5315; 0.2457 0.3507 0.5312; 0.7447 0.4982 0.4674; 0.7539 0.9988 0.4662; 0.2458 0.6116 0.4199; 0.2540 0.1112 0.4168; 0.7539 0.2572 0.3538; 0.7461 0.7623 0.3514; 0.2803 0.3738 0.3054; 0.2394 0.8653 0.3041"}}, "run_times": ["a crystal's r²SCAN+rVV10 relaxation in VASP, with steps from PET-MAD, 2 runs (12 to 24 atoms): 255 to 538 s each on 16 vCPUs (AMD EPYC).", "a search of the faces with the learned potential PET-MAD, 5 runs (96 to 114 atoms): 440 to 1,537 s each on 16 vCPUs (AMD EPYC, Intel Xeon).", "a film's r²SCAN+rVV10 relaxation in VASP, with steps from PET-MAD, 7 runs (96 to 114 atoms): 683 to 2,423 s each on 32 vCPUs (AMD EPYC, Intel Xeon).", "relaxations with the learned potential PET-MAD, 3 runs (96 to 114 atoms): 58 to 68 s each on 8 vCPUs (AMD EPYC, Intel Xeon).", "a film's single points in VASP, in r²SCAN+rVV10, r²SCAN, PBEsol and the LDA, with Bader's charges by critic2, 2 runs (96 to 114 atoms): 1,832 to 2,998 s each on 32 vCPUs (AMD EPYC).", "a film's one-shot HSE06 single point in VASP, after one in r²SCAN+rVV10, 2 runs (96 to 114 atoms): 2,914 to 4,655 s each on 32 vCPUs (AMD EPYC).", "a crystal's single points in VASP, in r²SCAN+rVV10, r²SCAN, PBEsol and the LDA, with Bader's charges by critic2, 3 runs (12 to 24 atoms): 291 to 362 s each on 16 vCPUs (AMD EPYC, Intel Xeon).", "a crystal's one-shot HSE06 single point in VASP, after one in r²SCAN+rVV10, 2 runs (24 atoms): 251 to 497 s each on 16 vCPUs (AMD EPYC, Intel Xeon).", "a crystal's one-shot HSE06 single point in VASP, after one in r²SCAN+rVV10 (12 atoms): 210 s on 8 vCPUs (AMD EPYC).", "a molecule's r²SCAN+rVV10 relaxation in VASP, and its single points in the other functionals (3 atoms): 457 s on 16 vCPUs (AMD EPYC)."]}